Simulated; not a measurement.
{"formula": "Mg3N2", "space_group": "R-3c", "property": "elastic stiffness", "method": {"name": "r²SCAN, from the stresses under strains of about 1% with the atoms relaxed, at 0 K", "program": "dft", "known_error": "In our tests of r²SCAN on semiconductors and insulators without moments, the bulk modulus was typically 6% from the measured one (167 crystals), and the shear modulus 4%, mostly too high (57)."}, "notes": ["The constants are the independent ones, in Voigt's notation, with x along a and y in the plane of a and b.", "The first three moduli are a polycrystal's, as Hill's means of Reuss's and Voigt's bounds, and they give the sound speeds and the Debye temperature. The hydrostatic bulk modulus is a single crystal's, in the limit of zero pressure. The minimum conductivity is Cahill's estimate of what vibrations alone would carry in the same solid fully disordered, at high temperature, and isn't the crystal's.", "An elastically stable crystal can still have unstable vibrations.", "The remaining notes are on the crystal's structure and ground state.", "The gap in r²SCAN is typically 20 to 30% too narrow, by our tests."], "caution": "The crystal's structure or ground state is in some doubt; see the notes after the results.", "values": {"bulk_modulus_GPa": 122, "shear_modulus_GPa": 85.6, "young_modulus_GPa": 208, "poisson_ratio": 0.22, "elastically_stable": true, "elastic_constants_GPa": {"C11": 254, "C12": 75.6, "C13": 59.0, "C33": 209, "C44": 84.4, "C14": 13.2}, "density_g_per_cm3": 2.8, "hydrostatic_bulk_modulus_GPa": 121, "bulk_modulus_bounds_GPa": [121, 123], "shear_modulus_bounds_GPa": [84.7, 86.5], "universal_anisotropy_index": 0.12, "bulk_over_shear_modulus": 1.42, "young_moduli_along_x_y_z_GPa": [220, 220, 188], "linear_compressibilities_along_x_y_z_per_TPa": [2.42, 2.42, 3.42], "longitudinal_sound_speed_km_per_s": 9.17, "transverse_sound_speed_km_per_s": 5.53, "mean_sound_speed_km_per_s": 6.11, "debye_temperature_K": 796, "minimum_lattice_thermal_conductivity_W_per_m_K": 2.2}, "measured": ["Measured on Mg3N2 (Ia-3): density 2.712 g/cm³ (298 K).", "Measured on Mg3N2 (body-centred cubic, Ia-3): density 2.71 g/cm³.", "Measured on Mg3N2 (cubic, Ia-3): density 2.71 g/cm³ (298 K)."], "structure": {"cell": {"a": 5.386, "c": 14.277}, "sites": [["Mg", "18e", 0.2988, 0, 0.25], ["N", "12c", 0, 0, 0.1449]], "relaxed_in": "r²SCAN", "starting_structure": "a calculated one from the Alexandria database"}, "ground_state": {"method": "r²SCAN", "program": "dft", "energy_above_hull_meV_per_atom": 56, "magnetic_order": "none"}, "notes_on_the_results": {"notes": ["The remaining notes are on the crystal's structure and ground state.", "The crystal lies 56 meV per atom above another structure of this formula, one from the Materials Project in space group Ia-3."]}, "run_times": {"this_property": ["r²SCAN relaxation in a fixed cell for the elastic constants, 4 runs (10 atoms, 196 k-points): from 7 s to 9 s (both of those: 4 steps) on 16 vCPUs (AMD EPYC), summing to 30 s."]}}